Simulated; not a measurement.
{"formula": "Mg2PtO4", "space_group": "Imma", "property": "band gap", "method": {"name": "HSE06, without phonons or spin–orbit coupling, but for the values that name the coupling", "program": "dft", "known_error": "We have no test on such crystals, and in our tests on nine compounds of Pd, Pt or Ir without moments, none an oxide, fluoride or chloride, HSE06 missed the measured gap by 0.3 eV on average, either way."}, "notes": ["If this gap lies between the filled and the empty d levels of Pt, excitations within that shell can absorb light far below it.", "The change that spin–orbit coupling makes to the gap is from HSE06 made self-consistent with it.", "Coordinates of k are in the reciprocal axes of the conventional cell."], "caution": "The crystal's structure or ground state is in some doubt; see the notes after the results.", "values": {"band_gap_eV": 2.9, "gap_type": "direct", "valence_top_at": "zone-boundary point k = (0, 0, 1)", "conduction_bottom_at": "zone-boundary point k = (0, 0, 1)", "least_direct_gap_eV": 2.9, "band_gap_with_spin_orbit_eV": 2.96, "least_direct_gap_with_spin_orbit_eV": 2.96}, "structure": {"cell": {"a": 5.935, "b": 6.128, "c": 8.518}, "sites": [["Mg", "4c", 0.25, 0.25, 0.25], ["Mg", "4e", 0, 0.25, 0.6426], ["Pt", "4a", 0, 0, 0], ["O", "8h", 0, 0.0203, 0.238], ["O", "8i", 0.2254, 0.25, 0.0021]], "relaxed_in": "r²SCAN", "starting_structure": "a calculated one from the Materials Project"}, "ground_state": {"method": "r²SCAN", "program": "dft", "energy_above_hull_meV_per_atom": 11, "band_gap_eV": 1.54, "band_gap_with_spin_orbit_eV": 1.6, "magnetic_order": "none"}, "notes_on_the_results": {"notes": ["The remaining notes are on the crystal's structure and ground state.", "The crystal lies 11 meV per atom above another structure of this formula, one built by analogy with a form of Mg₂TiO₄, in space group C2."]}, "run_times": {"this_property": ["HSE06 single point with band energies, 2 runs (14 atoms): 23 s (4×4×4 k-mesh, bands at 1 k-point) and 25 s (3×3×3 k-mesh, bands at 2 k-points) on 16 vCPUs (Intel Xeon).", "HSE06+SOC single point with band energies (14 atoms, 3×3×3 k-mesh, bands at 2 k-points): 59 s on 16 vCPUs (AMD EPYC).", "Together these used 29 vCPU-minutes."]}}